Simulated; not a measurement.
{"formula": "SrCa5Sb4", "space_group": "C2/m", "property": "band gap", "method": {"name": "HSE06, without phonons or spin–orbit coupling, but for the values that name the coupling", "program": "dft", "known_error": "In our tests on 27 semiconductors to which it gave under 1 eV, HSE06 missed the measured gap by 0.2 eV on average."}, "notes": ["HSE06's band edges were sought on its k-mesh, at points where the ground state's bands lie at or near their edges, and where its own levels pointed to a narrower gap. So a place that symmetry doesn't fix is usually taken from those bands, and is only rough.", "The change that spin–orbit coupling makes to the gap is from HSE06 made self-consistent with it.", "Coordinates of k are in the reciprocal axes of the conventional cell."], "structure": {"cell": {"a": 17.311, "b": 5.066, "c": 7.878, "beta": 94.4}, "sites": [["Sr", "2a", 0, 0, 0], ["Ca", "2c", 0, 0, 0.5], ["Ca", "4i", 0.3303, 0, 0.9979], ["Ca", "4i", 0.3425, 0, 0.5245], ["Sb", "4i", 0.19, 0, 0.2461], ["Sb", "4i", 0.4686, 0, 0.2588]], "relaxed_in": "r²SCAN+rVV10", "starting_structure": "a calculated one from the Alexandria database"}, "values": {"band_gap_eV": 0.83, "gap_type": "indirect", "valence_top_at": "zone-boundary point k = (1, 0, 0)", "conduction_bottom_at": "near k = (1, 0.39, 0)", "least_direct_gap_eV": 0.92, "least_direct_gap_at": "zone-boundary point k = (1, 0, 0)", "band_gap_with_spin_orbit_eV": 0.81, "least_direct_gap_with_spin_orbit_eV": 0.9}, "ground_state": {"method": "r²SCAN+rVV10", "program": "dft", "energy_above_hull_meV_per_atom": 82, "band_gap_eV": 0.51, "band_gap_with_spin_orbit_eV": 0.49, "magnetic_order": "none"}, "run_times": {"this_property": ["HSE06 single point with band energies, 2 runs (10 atoms): 11 s (15 k-points, bands at 2 k-points) and 22 s (48 k-points, bands at 1 k-point) on 16 vCPUs (AMD EPYC).", "HSE06+SOC single point with band energies (10 atoms, 15 k-points, bands at 2 k-points): 85 s on 16 vCPUs (AMD EPYC).", "Together these used 31 vCPU-minutes."]}}